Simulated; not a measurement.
{"formula": "Ca2CrF6", "space_group": "P2_1/c", "property": "relaxed structure and formation energy", "method": {"name": "r²SCAN+U (U = 1 eV on Cr)", "program": "dft", "known_error": "On oxides and halides with a U in our tests, it missed measured formation enthalpies by 0.03 eV per atom and volumes by 1% on average. Its competing phases and elements may have used any of our builds. Put on one zero, their energies agreed within 0.13 meV per atom in nine of ten, but about one magnetic run in fifty ended in another state."}, "notes": ["A learned potential took the relaxation's first steps, and DFT finished it. No distortion of lower symmetry was looked for, except any that an order of spins or orbitals brings, so the crystal may be unstable against one.", "The hull is built from a list of measured and predicted phases of these elements, in the same method. Most of those were relaxed by a learned potential and then loosely by DFT, which in a few left the potential's cell as it was.", "The energies of the metals with a U, and of O₂, F₂ and Cl₂, each have a shift that is fitted to measured formation enthalpies.", "In our tests on fluorides of Cr and Co, the method favoured the metal's higher valence by about 0.2 eV per metal atom, which bears on the energy above the hull.", "A label such as F1 counts that element's sites, in the structure's order.", "The formation energy is relative to fcc Ca, Cr's fitted energy and F₂'s fitted energy.", "Our list of phases has no other structure of this formula, so none was compared.", "In our tests on five chlorides and bromides, the gap in r²SCAN with a U was up to 1.5 eV too narrow. We have tested no fluoride, whose gap may be several eV too narrow.", "r²SCAN+U can choose the wrong magnetic order, or give one to a crystal that really has none."], "caution": "Some of these results are doubtful; see the notes after them.", "values": {"formation_energy_eV_per_atom": -3.64, "energy_above_hull_meV_per_atom": 113, "band_gap_eV": 2.43, "gap_is_direct": true, "least_direct_gap_eV": 2.43, "density_g_per_cm3": 2.79, "volume_Å3_per_atom": 16.28, "magnetic_order": "ferromagnetic", "kind_of_order_is_decided_in_this_method": false, "net_moment_μB_per_formula_unit": 4.0, "dimensions_of_bonding": 3, "is_polar": false, "nearest_neighbours_Å": {"Cr–F": 1.99, "Ca–F": 2.18}, "neighbours": {"Ca": "6 F at 2.18 to 2.33 Å [CaF₆ octahedron, angles 71 to 110°]", "Cr": "6 F (2 at 1.99, 2 at 2.01 and 2 at 2.39 Å) [CrF₆ octahedron, uneven bonds, angles 79 to 101°]", "F1": "1 Cr at 2.01 Å and 2 Ca at 2.26 and 2.33 Å", "F2": "1 Cr at 1.99 Å and 2 Ca at 2.32 and 2.33 Å", "F3": "2 Ca at 2.18 and 2.22 Å and 1 Cr at 2.39 Å"}, "shortest_distances_of_other_pairs_Å": {"Ca–Cr": 3.35, "Ca–Ca": 3.7}, "lowest_mixture_of_other_formulas": [{"formula": "CaCrF4", "space_group": "I4/mcm", "share_of_atoms": 0.667, "formation_energy_eV_per_atom": -3.5, "structure_is_from": "the Materials Project"}, {"formula": "CaF2", "space_group": "Fm-3m", "share_of_atoms": 0.333, "formation_energy_eV_per_atom": -4.259, "structure_is_from": "the Materials Project"}], "energy_above_that_mixture_meV_per_atom": 113}, "structure": {"cell": {"a": 5.729, "b": 5.479, "c": 10.597, "beta": 118.27}, "sites": [["Ca", "4e", 0.3161, 0.0499, 0.8042], ["Cr", "2a", 0, 0, 0], ["F", "4e", 0.0176, 0.1601, 0.1749], ["F", "4e", 0.3259, 0.1602, 0.018], ["F", "4e", 0.3351, 0.7289, 0.1622]], "relaxed_in": "r²SCAN+U (U = 1 eV on Cr)", "before_relaxation": {"source": "a calculated one from the Alexandria database", "space_group": "P2_1/c", "cell": {"a": 5.813, "b": 5.451, "c": 10.96, "beta": 118.97}, "sites": [["Ca", "4e", 0.3147, 0.0341, 0.8066], ["Cr", "2a", 0, 0, 0], ["F", "4e", 0.0139, 0.1801, 0.1697], ["F", "4e", 0.3227, 0.166, 0.0113], ["F", "4e", 0.3366, 0.746, 0.1671]]}}, "notes_on_the_results": {"notes": ["The lowest orders that were compared lie within 1 meV per magnetic atom of each other, so in this method the crystal would order only below about 10 K, if at all, unless other pairs of spins couple more strongly.", "Through its 6 F, Ca shares edges with 1 Ca and 2 Cr, and corners with 4 Ca (Ca–F–Ca 127 to 135°) and 2 Cr. Through its 6 F, Cr shares edges with 4 Ca, and corners with 4 Ca.", "The magnetic order is undecided, since the lowest states are too close to rank with confidence.", "Occupations of the d shells' natural orbitals, out of 1 for each spin, with U = 1 eV on Cr: Cr, majority 0.99 × 2, 0.98, 0.96, 0.17 and minority 0.13, 0.07, 0.05, 0.04, 0.03.", "The electrons with a U may settle in several states, and this is the lowest that a search found in this cell.", "The band gap is direct, at the zone-boundary point k = (0.5, 0, 0). Both edges of the gap belong to the majority spin. The conduction bands are as low at a point near k = (0.5, 0.26, 0.01), to within 0.01 eV. Here k is in the reciprocal axes of the conventional cell."]}, "run_times": {"relaxation_and_ground_state": ["The learned potential PET-OMat, first guess at the structure, which DFT may not use (18 atoms): 7 s on 4 vCPUs (Intel Xeon).", "r²SCAN+U single point, 9 runs (18 atoms, spin-polarised): from 15 s (18 k-points, light settings) to 36 s (36 k-points) on 4 vCPUs (Intel Xeon), summing to 3.5 min.", "r²SCAN+U single point, 11 runs (spin-polarised): from 8 s (18 atoms, 36 k-points, light settings) to 43 s (36 atoms, 72 k-points) on 16 vCPUs, summing to 4.3 min.", "r²SCAN+U search for the lowest filling of the orbitals, 2 runs (18 atoms, 8 k-points, spin-polarised, light settings): 13 s each on 4 vCPUs (Intel Xeon).", "r²SCAN+U relaxation (18 atoms, 36 k-points, spin-polarised, 7 steps): 17 s on 16 vCPUs (Intel Xeon).", "r²SCAN+U single point with band energies, 2 runs (18 atoms, 144 k-points, spin-polarised): 34 s (bands at 45 k-points) and 64 s (bands at 94 k-points) on 16 vCPUs (Intel Xeon).", "Together these used 1.9 vCPU-hours."]}}